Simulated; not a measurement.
{"formula": "Ag6Al", "space_group": "I4/mmm", "property": "Bader charges", "method": {"name": "r²SCAN, with Bader's analysis of the density", "program": "our DFT code", "known_error": "In our tests on over 100 crystals, our DFT code's and VASP's mean charges of an element differed by 0.01 e in the median, and by about 0.3 e at most, in perchlorates, where our DFT code's match a calculation with all the electrons."}, "notes": ["Sites are numbered by element in the order of the structure's list, and are given only where an element's atoms differ by 0.05 e or more.", "A Bader charge is not an oxidation state: in a salt it's usually smaller, and in an alloy it also counts how the atoms share the space.", "Our own script averages the atoms' charges, and gives any maximum of the density on a bond between two like atoms of a non-metal or metalloid to those atoms.", "Electrons between the atoms, as in an electride, count as an atom's unless the density has a maximum there."], "structure": {"cell": {"a": 2.929, "c": 27.681}, "sites": [["Ag", "4e", 0, 0, 0.1406], ["Ag", "4e", 0, 0, 0.2866], ["Ag", "4e", 0, 0, 0.4343], ["Al", "2a", 0, 0, 0]], "relaxed_in": "r²SCAN", "starting_structure": "a calculated one from the Alexandria database"}, "values": {"mean_charges_e": {"Ag": -0.17, "Al": 1.04}, "charges_of_unlike_sites_e": {"Ag1": -0.01, "Ag2": 0.0, "Ag3": -0.5}, "mean_basin_volumes_Å3": {"Ag": 18.0, "Al": 11.0}}, "ground_state": {"method": "r²SCAN", "program": "our DFT code", "energy_above_hull_meV_per_atom": 32, "magnetic_order": "none"}, "run_times": {"this_property": ["Our DFT code, r²SCAN single point with Bader charges (7 atoms, 784 k-points): 26 s on 4 vCPUs (Intel Xeon)."]}}